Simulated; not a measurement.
{"material": "amorphous Ge₃₇Sb₂₅S₃₈", "family": "selector and phase-change alloys", "design": {"base": "Ge", "second": "Sb", "second_percent": 25, "third": "S", "third_percent": 38, "fourth": null, "fourth_percent": 0}, "nominal_atomic_percent": {"Ge": 37.0, "S": 38.0, "Sb": 25.0}, "method": "One cell of this glass, which learned potentials quenched from the melt and DFT then relaxed. One cell's values scatter about the glass's. The melts were cooled under a load, which was chosen to bring six trial glasses near their measured densities. So fast a quench leaves more disorder than a real glass has, and the composition may really crystallise or unmix. VASP then calculated the cells in r²SCAN+rVV10 at one k-point, without spin. A cell counts as relaxed if no force is over 0.15 eV/Å. A learned potential proposes how the ions follow a strain or a field, and directions in which it slides are pinned. That can leave one cell's modulus a fifth too high. The moduli are Voigt's averages, an upper bound. Neighbours are counted within 0.4 Å of the sum of their covalent radii but not across four-membered rings, and their means are over the atoms. The mean bond length averages each kind of bond's median. The formation energy is from the elements' crystals and molecules, whose runs had their own cutoff and k-meshes, with no correction. The electrons' responses are plain r²SCAN's. The spectrum is of independent electrons on a finer mesh, with the empty bands raised by HSE06's shift. Tauc's line is fitted where α is 100,000 to 400,000 per cm. The index is at 1550 nm, from that spectrum alone. The index leaves out the defects' absorption, below the Tauc gap or under 0.25 eV in r²SCAN. A nearly gapless cell's index can be a fifth from the others'.", "check_against_measurements": {"summary": "Against measurements on chalcogenide films and glasses, this method's mean error, and its root-mean-square error in a change, were: density 3% low and 4% (32 cases, and 1 with no value); Young's modulus 14% low and 20% (32 cases); index 7% high and 11% (18 cases); dielectric constant κ 4% high and 24% (8 cases, and 2 with no value); Tauc gap 22% low and 29% (27 cases). Over amorphous materials of all sorts, they were 1% high and 2% for 50 bond lengths, and 1% high and 13% for 53 coordination numbers. Between like materials the Tauc gap did no better than predicting no change. There were too few cases to judge dielectric constant κ. No formation energy or thermal conductivity was compared.", "properties": {"density": {"bar": "met", "least_change_taken_as_resolved": "10%"}, "Young's modulus": {"bar": "missed, with an error in a change of 20%, against a bar of 13% and 44% for predicting no change", "least_change_taken_as_resolved": "22%"}, "refractive index": {"bar": "missed, with an error in a change of 11%, against a bar of 3.5% and 22% for predicting no change", "least_change_taken_as_resolved": "13%"}, "mean bond length": {"bar": "missed, with an error in a change of 2.7% among films, against a bar of 2% and 22% for predicting no change", "least_change_taken_as_resolved": "4%"}, "mean coordination number": {"bar": "missed, with an error in a change of 13% (15% among films), against a bar of 10% and 69% for predicting no change", "least_change_taken_as_resolved": "17%"}}, "failed": {"Tauc gap, between like materials": "an error in a change of 29%, against a bar of 9% and 24% for predicting no change"}}, "atoms_in_the_cell": {"Ge": 36, "S": 37, "Sb": 24}, "density_g_per_cm3": 4.362, "youngs_modulus_gpa": 35.272, "mean_coordination": 2.99, "mean_bond_length_angstrom": 2.475, "formation_energy_ev_per_atom": -0.076, "static_dielectric_constant": 18.677, "refractive_index": 3.59, "tauc_gap_ev": 0.953, "bulk_modulus_gpa": 22.631, "shear_modulus_gpa": 14.22, "electronic_dielectric_constant": 11.423, "hse06_gap_between_levels_at_gamma_ev": 0.985, "failures": [], "structure_from_the_learned_potential": {"cubic_cell_side_angstrom": 13.644, "positions_angstrom": {"Ge": [[8.355, 12.029, 0.433], [3.681, 6.18, 5.605], [6.816, 4.056, 2.587], [11.405, 0.515, 8.059], [12.359, 2.747, 7.979], [7.733, 0.981, 11.505], [12.719, 8.928, 3.215], [10.662, 6.618, 12.895], [0.067, 6.89, 5.746], [9.443, 0.853, 6.665], [12.047, 3.912, 11.511], [7.631, 2.382, 0.759], [6.134, 6.106, 13.407], [8.452, 2.71, 3.869], [1.722, 5.456, 8.525], [1.734, 8.649, 7.622], [5.435, 13.382, 7.362], [2.367, 11.493, 12.114], [9.355, 8.851, 5.022], [4.131, 7.752, 10.945], [11.089, 6.277, 9.192], [4.832, 4.022, 13.438], [8.736, 11.919, 9.762], [12.288, 11.741, 0.679], [12.727, 4.84, 4.528], [3.166, 10.476, 9.963], [4.474, 3.403, 2.145], [2.593, 5.028, 2.351], [6.855, 6.168, 9.222], [7.782, 13.56, 8.138], [10.402, 13.382, 0.795], [11.816, 5.748, 1.329], [0.635, 12.608, 1.884], [0.898, 3.082, 8.935], [7.729, 6.668, 11.574], [5.785, 0.048, 3.304]], "S": [[0.244, 2.687, 11.044], [3.05, 6.86, 3.544], [13.388, 7.316, 1.797], [6.214, 11.589, 3.839], [3.829, 8.007, 6.826], [2.802, 12.241, 4.691], [13.4, 13.633, 3.664], [11.726, 8.182, 5.059], [8.848, 7.118, 6.446], [9.223, 5.053, 12.136], [13.042, 12.956, 7.16], [11.282, 10.402, 2.317], [7.143, 0.165, 1.486], [7.626, 1.79, 9.444], [1.824, 1.084, 8.383], [2.463, 10.925, 7.909], [4.696, 12.897, 9.516], [1.399, 9.791, 13.245], [12.187, 2.917, 5.682], [10.858, 3.831, 9.403], [6.051, 2.196, 12.683], [10.809, 5.149, 3.238], [4.711, 5.858, 9.89], [9.605, 10.561, 6.638], [5.735, 9.789, 0.294], [0.922, 9.659, 4.126], [0.691, 3.789, 3.088], [5.775, 5.414, 5.389], [12.385, 6.399, 11.31], [7.38, 6.038, 1.648], [2.075, 8.351, 10.114], [0.771, 12.886, 11.437], [13.038, 5.984, 7.849], [2.972, 3.991, 12.261], [2.136, 4.73, 6.303], [6.76, 1.413, 4.792], [5.246, 9.531, 10.081]], "Sb": [[2.55, 10.874, 2.571], [13.03, 11.277, 10.157], [3.787, 1.515, 9.88], [12.635, 9.749, 12.591], [4.269, 2.182, 7.151], [9.847, 1.844, 12.904], [12.234, 11.901, 5.103], [9.25, 3.546, 6.289], [4.063, 12.618, 0.089], [9.614, 12.939, 4.581], [13.249, 3.619, 0.67], [7.985, 9.485, 1.322], [4.2, 7.879, 0.044], [4.732, 11.199, 5.829], [1.614, 5.626, 13.521], [10.77, 1.329, 2.967], [7.074, 8.359, 7.681], [10.944, 13.226, 10.498], [3.39, 1.23, 3.325], [9.256, 8.852, 12.38], [6.924, 12.125, 11.769], [2.07, 0.898, 0.764], [6.568, 4.074, 7.334], [9.446, 9.516, 8.872]]}}, "structure_relaxed_by_dft": {"cubic_cell_side_angstrom": 13.679, "positions_angstrom": {"Ge": [[8.44, 12.061, 0.487], [3.647, 6.133, 5.517], [6.38, 4.454, 3.287], [11.451, 0.622, 8.021], [12.341, 2.893, 7.897], [7.634, 1.174, 11.697], [12.698, 8.97, 3.187], [10.689, 6.678, 12.979], [13.664, 7.119, 5.802], [9.437, 0.838, 6.658], [11.867, 3.969, 11.444], [7.886, 2.424, 1.231], [6.151, 6.033, 13.655], [8.161, 2.8, 3.798], [1.785, 5.555, 8.418], [1.949, 8.513, 7.648], [5.574, 13.168, 7.401], [2.461, 11.509, 12.106], [9.276, 8.896, 5.189], [4.246, 7.734, 10.93], [10.981, 6.366, 9.133], [5.044, 3.822, 13.516], [8.962, 12.07, 9.94], [12.341, 11.632, 0.601], [12.753, 4.937, 4.526], [3.25, 10.533, 9.942], [4.447, 3.421, 2.198], [2.542, 4.992, 2.296], [7.147, 6.09, 9.506], [7.877, 13.526, 8.237], [10.557, 13.348, 0.675], [11.885, 5.814, 1.311], [0.643, 12.558, 1.794], [0.813, 3.258, 8.929], [7.651, 6.794, 11.862], [5.749, 13.616, 3.168]], "S": [[0.193, 2.946, 11.066], [2.931, 6.844, 3.517], [13.467, 7.355, 1.833], [6.232, 11.52, 3.741], [4.043, 7.857, 6.82], [2.891, 12.201, 4.63], [13.317, 13.442, 3.647], [11.604, 8.113, 4.957], [8.97, 7.169, 6.664], [9.185, 5.131, 12.356], [13.011, 13.015, 7.065], [11.22, 10.376, 2.248], [7.156, 0.174, 1.385], [7.676, 1.786, 9.496], [1.614, 1.255, 8.321], [2.535, 10.853, 7.851], [4.608, 12.998, 9.502], [1.402, 9.758, 13.115], [12.117, 3.02, 5.639], [10.759, 3.906, 9.26], [5.591, 1.944, 12.385], [10.864, 5.092, 3.162], [4.83, 5.873, 9.864], [9.694, 10.666, 6.767], [5.755, 9.77, 0.208], [0.762, 9.817, 4.164], [0.664, 3.769, 3.049], [5.847, 5.472, 5.34], [12.313, 6.422, 11.328], [7.256, 6.104, 1.972], [2.165, 8.376, 10.124], [0.959, 13.007, 11.428], [13.018, 6.306, 7.931], [3.101, 3.947, 12.374], [2.294, 4.573, 6.326], [6.698, 1.269, 4.719], [5.325, 9.597, 10.161]], "Sb": [[2.614, 10.839, 2.491], [13.153, 11.482, 10.115], [3.74, 1.644, 9.538], [12.7, 9.795, 12.424], [4.511, 1.856, 6.748], [9.894, 1.911, 13.058], [11.951, 11.681, 5.325], [9.074, 3.498, 6.257], [4.035, 12.607, 0.235], [9.589, 13.049, 4.477], [13.33, 3.644, 0.662], [7.939, 9.542, 1.424], [4.195, 7.859, 0.024], [4.784, 11.051, 5.758], [1.669, 5.581, 13.485], [11.247, 1.069, 2.904], [7.315, 8.434, 8.07], [11.147, 13.497, 10.552], [3.347, 1.192, 3.186], [9.254, 8.896, 12.556], [7.087, 12.239, 11.826], [1.988, 0.881, 0.633], [6.409, 3.897, 7.4], [9.743, 9.668, 9.086]]}}, "run_times": ["melt and quench on a learned NEP in LAMMPS, and an anneal on PET-MAD-S 1.6, 6 runs (97 to 103 atoms): 1,121 to 1,235 s each on 4 vCPUs (AMD EPYC).", "r²SCAN+rVV10 relaxation in VASP, 6 runs (97 to 103 atoms): 588 to 1,384 s each on 16 vCPUs (AMD EPYC, Intel Xeon).", "r²SCAN response to a field in VASP, 4 runs (97 to 103 atoms): 2,243 to 3,527 s each on 16 vCPUs (AMD EPYC).", "r²SCAN+rVV10 force constants in VASP, 4 runs (97 to 103 atoms): 577 to 701 s each on 16 vCPUs (AMD EPYC).", "r²SCAN+rVV10 elastic constants in VASP, 6 runs (97 to 103 atoms): 634 to 1,469 s each on 16 vCPUs (AMD EPYC, Intel Xeon).", "HSE06 levels in VASP, 4 runs (97 to 103 atoms): 143 to 209 s each on 16 vCPUs (AMD EPYC).", "r²SCAN optical spectrum in VASP, 4 runs (97 to 103 atoms): 408 to 623 s each on 16 vCPUs (AMD EPYC)."]}